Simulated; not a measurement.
{"material": "amorphous Si₆₉N₂₄H₇ at 2.191 g/cm³", "family": "covalent amorphous films", "design": {"base": "Si", "second": "N", "second_percent": 24, "third": "H", "third_percent": 7, "fourth": null, "fourth_percent": 0, "packing": 87}, "nominal_atomic_percent": {"H": 7.0, "N": 24.0, "Si": 69.0}, "method": "One cell of this glass, which learned potentials quenched from the melt and DFT then relaxed. One cell's values scatter about the glass's. Springs hindered gas molecules from forming while it was hot, and where there is Si they also hinder any O from bonding to C or H. The density is an input. So fast a quench leaves far more dangling bonds than a real film has, and the composition may really crystallise or unmix. VASP then calculated the cells in r²SCAN+rVV10 at one k-point, without spin. A cell counts as relaxed if no force is over 0.15 eV/Å. A learned potential proposes how the ions follow a strain or a field, and directions in which it slides are pinned. That can leave one cell's modulus a fifth too high. The moduli are Voigt's averages, an upper bound. Neighbours are counted within 0.4 Å of the sum of their covalent radii but not across four-membered rings, and their means are over the atoms other than hydrogen. The mean bond length averages each kind of bond's median, and leaves out bonds to hydrogen. The formation energy is from the elements' crystals and molecules, whose runs had their own cutoff and k-meshes, with no correction. The electrons' responses are plain r²SCAN's. The spectrum is of independent electrons on a finer mesh, with the empty bands raised by HSE06's shift. The index is at 633 nm, from ε∞ in a finite field, with that spectrum's dispersion. A defect's absorption can pull a cell's index below √ε∞.", "check_against_measurements": {"summary": "Against measurements on deposited films, at their measured densities, this method's mean error, and its root-mean-square error in a change, were: Young's modulus 15% high and 31% (9 cases, and 4 with no value); index 31% high and 76% (10 cases, and 7 with no value); dielectric constant κ 4% low and 23% (13 cases, and 1 with no value). Over amorphous materials of all sorts, they were 1% high and 2% for 50 bond lengths, and 1% high and 13% for 53 coordination numbers. The index did no better than predicting no change. No formation energy or thermal conductivity was compared.", "properties": {"Young's modulus": {"bar": "missed, with an error in a change of 31%, against a bar of 22% and 143% for predicting no change", "least_change_taken_as_resolved": "37%"}, "dielectric constant κ": {"bar": "missed, with an error in a change of 23%, against a bar of 15% and 40% for predicting no change", "least_change_taken_as_resolved": "27%"}, "mean bond length": {"bar": "missed, with an error in a change of 2.7% among films, against a bar of 2% and 22% for predicting no change", "least_change_taken_as_resolved": "4%"}, "mean coordination number": {"bar": "missed, with an error in a change of 13% (15% among films), against a bar of 10% and 69% for predicting no change", "least_change_taken_as_resolved": "17%"}}, "failed": {"refractive index": "an error in a change of 76%, against a bar of 3.5% and 18% for predicting no change"}}, "atoms_in_the_cell": {"H": 8, "N": 26, "Si": 75}, "density_g_per_cm3": 2.191, "youngs_modulus_gpa": 118.816, "mean_coordination": 3.703, "mean_bond_length_angstrom": 2.141, "formation_energy_ev_per_atom": -0.22, "pressure_gpa": -4.538, "static_dielectric_constant": 11.401, "refractive_index": 3.461, "bulk_modulus_gpa": 62.88, "shear_modulus_gpa": 50.13, "electronic_dielectric_constant": 9.052, "hse06_gap_between_levels_at_gamma_ev": 1.672, "failures": [], "structure_from_the_learned_potential": {"cubic_cell_side_angstrom": 12.339, "positions_angstrom": {"H": [[6.521, 0.977, 11.527], [2.574, 3.914, 11.623], [5.378, 2.306, 0.387], [3.187, 3.978, 5.121], [3.589, 2.023, 10.344], [2.029, 4.528, 3.384], [6.084, 0.897, 5.42], [7.379, 12.058, 4.061]], "N": [[8.027, 3.048, 12.109], [5.205, 8.132, 3.381], [10.63, 7.356, 1.64], [7.356, 11.013, 1.763], [3.443, 2.955, 1.88], [0.495, 6.668, 3.491], [8.8, 4.213, 2.226], [0.617, 8.057, 5.905], [6.154, 3.551, 2.579], [2.227, 5.629, 1.183], [11.62, 10.459, 6.258], [10.931, 8.706, 4.123], [9.962, 1.134, 0.122], [5.408, 0.804, 2.549], [7.143, 0.473, 12.149], [4.861, 11.277, 0.552], [8.069, 1.487, 2.265], [2.809, 7.916, 2.614], [9.948, 6.134, 4.105], [2.665, 0.222, 1.858], [4.374, 5.503, 2.944], [1.162, 5.337, 6.285], [3.102, 7.056, 5.138], [7.162, 6.229, 3.519], [4.096, 10.673, 3.356], [8.134, 3.789, 4.493]], "Si": [[2.126, 1.854, 1.475], [11.997, 7.602, 0.495], [12.235, 2.866, 4.629], [8.515, 3.056, 10.38], [8.985, 7.8, 0.954], [6.002, 8.3, 9.719], [7.532, 9.929, 10.594], [11.377, 9.685, 11.723], [11.096, 7.169, 3.316], [6.913, 7.991, 3.786], [1.536, 8.479, 7.37], [7.579, 8.658, 6.101], [4.864, 4.82, 9.252], [11.757, 10.851, 1.49], [6.389, 6.14, 10.664], [12.239, 5.683, 11.498], [6.595, 11.225, 0.188], [11.021, 1.353, 6.112], [11.18, 3.67, 8.204], [7.05, 0.144, 2.701], [10.333, 10.188, 3.392], [1.354, 6.769, 5.074], [4.097, 10.675, 5.215], [1.922, 3.608, 5.797], [1.461, 7.031, 1.997], [5.603, 0.6, 8.465], [4.253, 11.937, 2.138], [8.153, 4.206, 6.165], [3.699, 8.382, 6.266], [4.08, 11.001, 8.684], [7.959, 1.202, 8.943], [6.509, 5.36, 7.559], [11.421, 8.811, 5.778], [0.161, 1.767, 8.021], [8.15, 10.927, 6.646], [8.219, 9.577, 2.387], [8.333, 1.501, 0.511], [5.958, 12.018, 6.284], [9.379, 8.574, 11.147], [2.575, 11.805, 6.99], [2.395, 1.938, 7.433], [9.719, 7.041, 9.252], [5.846, 7.729, 7.376], [6.034, 5.31, 2.474], [9.891, 5.868, 5.87], [8.095, 5.288, 9.369], [4.029, 9.145, 2.458], [1.332, 6.276, 8.161], [11.66, 5.728, 9.262], [2.14, 5.331, 11.789], [1.046, 0.825, 11.913], [7.772, 3.044, 2.964], [12.285, 2.621, 2.18], [11.79, 4.61, 6.16], [12.048, 0.782, 10.039], [11.328, 10.96, 9.59], [9.619, 7.842, 7.011], [8.612, 5.243, 3.584], [7.211, 6.151, 0.521], [3.107, 6.384, 9.797], [10.574, 2.186, 11.147], [10.349, 11.452, 5.531], [11.223, 3.938, 0.267], [11.389, 0.744, 1.039], [3.733, 9.946, 0.221], [0.44, 10.624, 7.594], [3.916, 7.013, 3.615], [8.84, 4.424, 0.526], [1.772, 11.337, 0.848], [3.825, 9.008, 10.214], [8.824, 11.288, 9.007], [4.139, 2.45, 9.019], [5.116, 2.402, 1.832], [3.035, 4.589, 2.316], [9.259, 2.488, 7.333]]}}, "structure_relaxed_by_dft": {"cubic_cell_side_angstrom": 12.339, "positions_angstrom": {"H": [[6.449, 1.025, 11.586], [2.564, 3.898, 11.614], [5.345, 2.328, 0.355], [3.224, 4.028, 5.146], [3.602, 2.03, 10.392], [2.034, 4.547, 3.421], [6.004, 0.927, 5.436], [7.335, 12.063, 4.078]], "N": [[8.011, 3.055, 12.118], [5.206, 8.125, 3.389], [10.625, 7.363, 1.64], [7.35, 11.013, 1.744], [3.436, 2.951, 1.89], [0.489, 6.673, 3.5], [8.795, 4.211, 2.243], [0.605, 8.061, 5.914], [6.158, 3.54, 2.566], [2.211, 5.608, 1.192], [11.64, 10.474, 6.256], [10.927, 8.711, 4.134], [9.939, 1.132, 0.11], [5.401, 0.799, 2.506], [7.112, 0.48, 12.131], [4.847, 11.252, 0.525], [8.054, 1.483, 2.264], [2.818, 7.899, 2.598], [9.938, 6.141, 4.118], [2.657, 0.228, 1.831], [4.379, 5.497, 2.932], [1.17, 5.35, 6.318], [3.091, 7.066, 5.136], [7.154, 6.221, 3.54], [4.104, 10.664, 3.332], [8.124, 3.778, 4.508]], "Si": [[2.122, 1.856, 1.437], [11.991, 7.586, 0.479], [12.26, 2.904, 4.653], [8.481, 3.058, 10.381], [8.973, 7.811, 0.969], [5.966, 8.258, 9.743], [7.502, 9.913, 10.592], [11.386, 9.674, 11.714], [11.087, 7.176, 3.321], [6.912, 7.987, 3.795], [1.558, 8.505, 7.356], [7.585, 8.668, 6.105], [4.891, 4.833, 9.293], [11.745, 10.851, 1.491], [6.407, 6.118, 10.697], [12.237, 5.659, 11.496], [6.574, 11.223, 0.17], [11.051, 1.377, 6.117], [11.184, 3.66, 8.217], [7.033, 0.138, 2.696], [10.334, 10.188, 3.382], [1.343, 6.78, 5.076], [4.095, 10.686, 5.191], [1.959, 3.635, 5.817], [1.454, 7.026, 2.004], [5.59, 0.624, 8.47], [4.241, 11.933, 2.108], [8.143, 4.187, 6.18], [3.72, 8.404, 6.256], [4.36, 10.847, 8.386], [7.961, 1.193, 8.94], [6.529, 5.378, 7.567], [11.416, 8.822, 5.788], [0.188, 1.769, 8.033], [8.143, 10.949, 6.61], [8.201, 9.586, 2.408], [8.31, 1.497, 0.504], [5.945, 12.014, 6.275], [9.366, 8.58, 11.159], [2.619, 11.845, 6.964], [2.428, 1.953, 7.436], [9.731, 7.061, 9.258], [5.852, 7.74, 7.385], [6.041, 5.302, 2.472], [9.897, 5.873, 5.889], [8.116, 5.31, 9.38], [4.045, 9.128, 2.449], [1.345, 6.315, 8.195], [11.654, 5.722, 9.266], [2.144, 5.319, 11.794], [1.017, 0.809, 11.894], [7.773, 3.037, 2.974], [12.285, 2.624, 2.181], [11.789, 4.626, 6.184], [12.012, 0.775, 10.024], [11.328, 10.927, 9.587], [9.622, 7.85, 7.017], [8.606, 5.24, 3.598], [7.268, 6.139, 0.529], [3.128, 6.403, 9.836], [10.547, 2.186, 11.116], [10.371, 11.481, 5.529], [11.234, 3.907, 0.251], [11.385, 0.747, 1.022], [3.728, 9.902, 0.228], [0.464, 10.652, 7.594], [3.916, 7.001, 3.621], [8.871, 4.401, 0.544], [1.751, 11.319, 0.851], [3.767, 8.947, 10.221], [8.808, 11.251, 8.991], [4.134, 2.475, 9.063], [5.11, 2.403, 1.812], [3.027, 4.578, 2.33], [9.274, 2.482, 7.339]]}}, "run_times": ["melt and quenches on learned NEPs in LAMMPS, and an anneal on PET-MAD-S 1.6, 6 runs (103 to 109 atoms): 4,267 to 8,671 s each on 4 vCPUs (AMD EPYC).", "r²SCAN+rVV10 relaxation in VASP, 6 runs (103 to 109 atoms): 268 to 1,037 s each on 16 vCPUs (AMD EPYC, Intel Xeon).", "r²SCAN response to a field in VASP, with no result: 79 s on 16 vCPUs (AMD EPYC).", "r²SCAN+rVV10 elastic constants in VASP, 6 runs (103 to 109 atoms): 973 to 2,588 s each on 16 vCPUs (AMD EPYC, Intel Xeon).", "HSE06 levels in VASP, 4 runs (103 to 109 atoms): 141 to 936 s each on 16 vCPUs (AMD EPYC).", "r²SCAN optical spectrum in VASP, 4 runs (103 to 109 atoms): 513 to 874 s each on 16 vCPUs (AMD EPYC).", "r²SCAN response to a field in VASP, 3 runs (103 to 109 atoms): 1,529 to 2,649 s each on 16 vCPUs (AMD EPYC).", "r²SCAN response to a field in VASP (again, by damped steps, as the Born charges had missed their sum rule), 2 runs (103 to 104 atoms): 4,232 to 7,458 s each on 16 vCPUs (AMD EPYC).", "r²SCAN+rVV10 force constants in VASP, 3 runs (103 to 109 atoms): 888 to 1,302 s each on 16 vCPUs (AMD EPYC)."]}